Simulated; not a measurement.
{"formula": "C5H6ClNO5", "space_group": "P-1", "property": "electric field gradients and quadrupole couplings", "method": {"name": "r²SCAN+rVV10", "program": "dft", "known_error": "In our tests on 74 crystals, 83 quadrupole couplings of various elements lay typically 10% from the measured ones, and within 25% four times in five, though small ones can be far off."}, "notes": ["The gradients are for atoms at rest. Vzz is the tensor's principal value of largest size. A coupling is the size of eQVzz/h, for the isotope's tabulated quadrupole moment Q (Stone, IAEA, INDC(NDS)-0833, 2021). A site's number counts its element's sites in the structure's order.", "Our tests had no ²H, and no ¹⁴N in a molecule. Where water or a CH₃, NH₃ or NH₄ group turns, a measured coupling is an average, and can be far smaller.", "The remaining notes are on the crystal's structure and ground state.", "In a crystal of molecules, the gap in r²SCAN+rVV10 was typically 35 to 45% narrower than by G₀W₀ in our tests."], "structure": {"cell": {"a": 5.048, "b": 8.094, "c": 8.948, "alpha": 99.46, "beta": 93.11, "gamma": 104.77}, "sites": [["C", "2i", 0.0347, 0.2642, 0.0732], ["C", "2i", 0.0334, 0.7472, 0.6257], ["C", "2i", 0.1279, 0.6408, 0.852], ["C", "2i", 0.1594, 0.1651, 0.1499], ["C", "2i", 0.1605, 0.6442, 0.6984], ["H", "2i", 0.0631, 0.2645, 0.9543], ["H", "2i", 0.0548, 0.7603, 0.5085], ["H", "2i", 0.2013, 0.0842, 0.3513], ["H", "2i", 0.2306, 0.5648, 0.9121], ["H", "2i", 0.287, 0.0866, 0.0999], ["H", "2i", 0.3863, 0.4851, 0.6743], ["O", "2i", 0.2097, 0.8146, 0.2939], ["O", "2i", 0.3102, 0.5572, 0.6146], ["O", "2i", 0.3329, 0.1286, 0.5932], ["O", "2i", 0.4165, 0.0835, 0.8446], ["O", "2i", 0.4885, 0.6307, 0.2055], ["N", "2i", 0.1189, 0.1633, 0.2966], ["Cl", "2i", 0.4887, 0.8099, 0.2663]], "relaxed_in": "r²SCAN+rVV10", "starting_structure": "a measured one from the Crystallography Open Database"}, "values": {"sites": {"C1": {"Vzz_1e21_V_per_m2": 3.23, "asymmetry": 0.18}, "C2": {"Vzz_1e21_V_per_m2": -2.98, "asymmetry": 0.57}, "C3": {"Vzz_1e21_V_per_m2": 3.14, "asymmetry": 0.18}, "C4": {"Vzz_1e21_V_per_m2": -3.14, "asymmetry": 0.43}, "C5": {"Vzz_1e21_V_per_m2": -3.17, "asymmetry": 0.23}, "H1": {"Vzz_1e21_V_per_m2": 2.82, "asymmetry": 0.06, "isotope": "2H", "quadrupole_coupling_size_MHz": 0.195, "highest_NQR_line_MHz": 0.149}, "H2": {"Vzz_1e21_V_per_m2": 2.71, "asymmetry": 0.09, "isotope": "2H", "quadrupole_coupling_size_MHz": 0.187, "highest_NQR_line_MHz": 0.145}, "H3": {"Vzz_1e21_V_per_m2": 3.18, "asymmetry": 0.14, "isotope": "2H", "quadrupole_coupling_size_MHz": 0.22, "highest_NQR_line_MHz": 0.173}, "H4": {"Vzz_1e21_V_per_m2": 2.79, "asymmetry": 0.06, "isotope": "2H", "quadrupole_coupling_size_MHz": 0.193, "highest_NQR_line_MHz": 0.147}, "H5": {"Vzz_1e21_V_per_m2": 2.77, "asymmetry": 0.08, "isotope": "2H", "quadrupole_coupling_size_MHz": 0.192, "highest_NQR_line_MHz": 0.147}, "H6": {"Vzz_1e21_V_per_m2": 3.25, "asymmetry": 0.14, "isotope": "2H", "quadrupole_coupling_size_MHz": 0.224, "highest_NQR_line_MHz": 0.176}, "O1": {"Vzz_1e21_V_per_m2": 19.6, "asymmetry": 0.05, "isotope": "17O", "quadrupole_coupling_size_MHz": 12.1, "highest_NQR_line_MHz": 3.63}, "O2": {"Vzz_1e21_V_per_m2": 15.1, "asymmetry": 0.6, "isotope": "17O", "quadrupole_coupling_size_MHz": 9.36, "highest_NQR_line_MHz": 2.65}, "O3": {"Vzz_1e21_V_per_m2": 19.5, "asymmetry": 0.02, "isotope": "17O", "quadrupole_coupling_size_MHz": 12.1, "highest_NQR_line_MHz": 3.62}, "O4": {"Vzz_1e21_V_per_m2": 19.4, "asymmetry": 0.02, "isotope": "17O", "quadrupole_coupling_size_MHz": 12.0, "highest_NQR_line_MHz": 3.61}, "O5": {"Vzz_1e21_V_per_m2": 19.9, "asymmetry": 0.07, "isotope": "17O", "quadrupole_coupling_size_MHz": 12.3, "highest_NQR_line_MHz": 3.69}, "N": {"Vzz_1e21_V_per_m2": 1.58, "asymmetry": 0.69, "isotope": "14N", "quadrupole_coupling_size_MHz": 0.78, "highest_NQR_line_MHz": 0.72}, "Cl": {"Vzz_1e21_V_per_m2": 0.76, "asymmetry": 0.49, "Vzz_axis": "at 57° to its shortest bond (to O)", "isotope": "35Cl", "quadrupole_coupling_size_MHz": 1.51, "highest_NQR_line_MHz": 0.783}}}, "ground_state": {"method": "r²SCAN+rVV10", "program": "dft", "energy_above_hull_meV_per_atom": 628, "magnetic_order": "none"}, "notes_on_the_results": {"notes": ["By Löwdin's projections, Cl's p orbital along the axis of Vzz holds 1.01 electrons, and the two across it 1.00 each on average. These counts move charge from anions to cations, so they compare only between sites with like neighbours, and to about 0.03 electron. In our tests an imbalance of under 0.2 electron followed the gradient poorly.", "The remaining notes are on the crystal's structure and ground state.", "Its volume ends 9% smaller than in the measured structure from which it began. The calculation leaves out thermal and zero-point expansion."]}, "run_times": {"this_property": ["r²SCAN+rVV10 single point with electric field gradients (36 atoms, 128 k-points): 14 s on 16 vCPUs (AMD EPYC).", "r²SCAN+rVV10 single point (36 atoms, 128 k-points): 29 s on 16 vCPUs (AMD EPYC).", "Together these used 11 vCPU-minutes."]}}